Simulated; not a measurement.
{"formula": "La3InO6", "space_group": "Cmc2_1", "property": "surface energy and band edges", "of": {"face": "(1 1 0)", "termination": "O, with La at 0.43 Å beneath it as cut"}, "method": {"name": "r²SCAN on a slab, with HSE06 for the band edges that are marked so", "program": "dft", "known_error": "In our tests on ten faces, ionisation energies were on average 0.4 eV off in HSE06 and 0.8 in r²SCAN, and up to 1.1 and 1.7 too low (MgO), and seven faces' affinities 0.3 and 0.4 eV off on average, and up to 0.9 and 1.2; the surface energy is untested."}, "notes": ["The cut breaks 18.0 La–O (2.51 to 2.74 Å) bonds per nm², for the two new faces together.", "The slab is bare and stoichiometric. A learned potential (PET-OMat) chose its cut and starting positions, from which r²SCAN relaxed it, with its middle held. A reconstruction may have been missed.", "The remaining notes are on the crystal's structure and ground state.", "The gap in r²SCAN is typically 20 to 30% too narrow, by our tests."], "structure": {"cell": {"a": 9.466, "b": 11.902, "c": 5.842}, "sites": [["La", "4a", 0, 0.1034, 0], ["La", "8b", 0.1958, 0.3934, 0.0432], ["In", "4a", 0, 0.314, 0.5678], ["O", "4a", 0, 0.2823, 0.2256], ["O", "4a", 0, 0.4681, 0.734], ["O", "8b", 0.1594, 0.0135, 0.2732], ["O", "8b", 0.1595, 0.2365, 0.7569]], "relaxed_in": "r²SCAN", "starting_structure": "a calculated one from the Alexandria database", "slab": {"atoms": 60, "thickness_A": 22.2, "surface_cell": {"a": 5.84, "b": 7.6, "gamma": 90.0}}}, "values": {"surface_energy_J_per_m2": 0.8, "ionisation_energy_eV": 5.19, "electron_affinity_eV": 1.9, "ionisation_energy_hse06_eV": 5.81, "electron_affinity_hse06_eV": 1.53, "gap_at_face_eV": 3.29, "tensile_surface_stress_averaged_over_directions_N_per_m": 0.0, "outer_atoms_move_out_from_slab_middle_A": {"O": -0.31}}, "ground_state": {"method": "r²SCAN", "program": "dft", "energy_above_hull_meV_per_atom": 29, "magnetic_order": "none"}, "run_times": {"this_property": ["The learned potential PET-OMat, first guess at the structure, which DFT may not use (20 atoms): 11 s on 4 vCPUs (AMD EPYC).", "The learned potential PET-OMat, screening and relaxations of candidate slabs, 3 runs (at most 128 atoms): from 1.9 min (1 face) to 13 min (13 faces) on 16 vCPUs, summing to 17 min.", "r²SCAN relaxation in a fixed cell (40 atoms, 9 k-points, cell with vacuum, 6 steps): 4 s on one H100 GPU.", "r²SCAN relaxation in a fixed cell, 7 runs (cell with vacuum): from 27 s (40 atoms, 6 k-points, 6 steps) to 2.1 min (100 atoms, 6 k-points, 7 steps) on 16 vCPUs (AMD EPYC), summing to 6.7 min.", "r²SCAN single point, 7 runs: from 13 s (20 atoms, 48 k-points) to 64 s (40 atoms, 12 k-points, cell with vacuum) on 4 vCPUs, summing to 4.5 min.", "r²SCAN single point, 8 runs (cell with vacuum): from 23 s (40 atoms, 12 k-points) to 89 s (100 atoms, 8 k-points) on 16 vCPUs (AMD EPYC), summing to 5.8 min.", "r²SCAN single point with band energies, 4 runs (cell with vacuum): from 94 s (60 atoms, 12 k-points, bands at 18 k-points) to 4.3 min (100 atoms, 8 k-points, bands at 18 k-points) on 16 vCPUs (AMD EPYC), summing to 9.5 min.", "r²SCAN single point with band energies, 2 runs (20 atoms, bands at 1 k-point): 14 s (16 k-points) and 22 s (36 k-points) on 4 vCPUs (AMD EPYC).", "HSE06 single point with band energies (20 atoms, 16 k-points, bands at 2 k-points): 40 s on 16 vCPUs (AMD EPYC).", "HSE06 single point, 4 runs (6 k-points, cell with vacuum): from 15 min (40 atoms) to 93 min (60 atoms) on 16 vCPUs (AMD EPYC), summing to 2.4 h.", "Together these used 49 vCPU-hours and 4 s of an H100.", "These runs were for 4 cuts of its faces together."]}}